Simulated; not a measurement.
{"formula": "Ba2Cu2TeSeF2", "space_group": "P4mm", "property": "infrared spectrum", "method": {"name": "r²SCAN, from the harmonic vibrations at Γ and the Born charges", "program": "dft", "known_error": "In our tests of r²SCAN on 200 measured infrared and Raman lines of 41 crystals, half of the frequencies were within 1.6% and nine in ten within 7%, soft ones worst, but no intensity was compared with a measurement."}, "notes": ["By symmetry, the optical modes are 2B1, seen in Raman spectra alone; and 5A1 + 7E, seen in both Raman and infrared spectra.", "Only a few kinds of bond are examined in naming a mode's motion, so it may also stretch others.", "The lines are at their harmonic, transverse frequencies, and a negative one is imaginary. Stability away from Γ wasn't calculated. Intensities are areas, averaged over directions and for a mole of the formula as it's written. A relative one has the largest as 100, and is null where symmetry forbids the line. Brackets give the direction of the field that is absorbed. Only the main shares of the kinetic energy are given.", "The values leave out spin–orbit coupling.", "The remaining notes are on the crystal's structure and ground state.", "r²SCAN puts Cu's and Ag's filled d levels too high, so such a compound's gap is typically 0.6 to 1.1 eV too narrow, and can close.", "With spin–orbit coupling a gap in r²SCAN is usually too narrow, so it needn't be nearer the real one than the gap without."], "caution": "Some of these results are doubtful; see the notes after them.", "structure": {"cell": {"a": 4.319, "c": 9.325}, "sites": [["Ba", "1a", 0, 0, 0], ["Ba", "1b", 0.5, 0.5, 0.3269], ["Cu", "2c", 0.5, 0, 0.6851], ["Te", "1a", 0, 0, 0.5212], ["Se", "1b", 0.5, 0.5, 0.8331], ["F", "2c", 0.5, 0, 0.1657]], "relaxed_in": "r²SCAN", "starting_structure": "a calculated one from the Open Quantum Materials Database"}, "values": {"infrared_active_lines": 12, "strongest_line_cm-1": null, "as_calculated_for_the_unstable_structure": {"strongest_line_cm-1": 262, "its_intensity_km_per_mol": 650, "total_intensity_km_per_mol": 1813, "highest_polar_longitudinal_frequency_cm-1": 341, "lines": [{"frequency_cm-1": -29, "symmetry": "E (⊥ c)", "relative_intensity": 0, "raman_active": true, "kinetic_energy": "Cu 73%, Te 15%"}, {"frequency_cm-1": 67, "symmetry": "E (⊥ c)", "relative_intensity": 0, "raman_active": true, "kinetic_energy": "Cu 42%, Ba 41%"}, {"frequency_cm-1": 79, "symmetry": "A1 (∥ c)", "relative_intensity": 12, "raman_active": true, "kinetic_energy": "Ba 51%, Te 20%, Cu 16%"}, {"frequency_cm-1": 88, "symmetry": "E (⊥ c)", "relative_intensity": 1, "raman_active": true, "kinetic_energy": "Ba 87%"}, {"frequency_cm-1": 99, "symmetry": "B1", "relative_intensity": null, "raman_active": true, "kinetic_energy": "Cu 100%"}, {"frequency_cm-1": 110, "symmetry": "E (⊥ c)", "relative_intensity": 59, "raman_active": true, "kinetic_energy": "Se 56%, Cu 24%", "motion": "stretches Cu–Se"}, {"frequency_cm-1": 123, "symmetry": "A1 (∥ c)", "relative_intensity": 3, "raman_active": true, "kinetic_energy": "Ba 52%, Te 27%, Cu 18%"}, {"frequency_cm-1": 129, "symmetry": "A1 (∥ c)", "relative_intensity": 12, "raman_active": true, "kinetic_energy": "Cu 45%, Se 33%, Ba 17%", "motion": "stretches Cu–Se"}, {"frequency_cm-1": 144, "symmetry": "E (⊥ c)", "relative_intensity": 0, "raman_active": true, "kinetic_energy": "Te 42%, Cu 34%, Se 19%"}, {"frequency_cm-1": 156, "symmetry": "A1 (∥ c)", "relative_intensity": 1, "raman_active": true, "kinetic_energy": "Se 39%, Ba 30%, Te 30%"}, {"frequency_cm-1": 202, "symmetry": "E (⊥ c)", "relative_intensity": 88, "raman_active": true, "kinetic_energy": "F 88%", "motion": "stretches Ba–F"}, {"frequency_cm-1": 204, "symmetry": "B1", "relative_intensity": null, "raman_active": true, "kinetic_energy": "F 100%", "motion": "stretches Ba–F"}, {"frequency_cm-1": 252, "symmetry": "E (⊥ c)", "relative_intensity": 2, "raman_active": true, "kinetic_energy": "F 98%", "motion": "stretches Ba–F"}, {"frequency_cm-1": 262, "symmetry": "A1 (∥ c)", "relative_intensity": 100, "raman_active": true, "kinetic_energy": "F 89%", "motion": "stretches Ba–F"}]}}, "ground_state": {"method": "r²SCAN", "program": "dft", "energy_above_hull_meV_per_atom": 7, "magnetic_order": "none"}, "notes_on_the_results": {"notes": ["The second strongest line, at 202 cm⁻¹, is 88% as strong as the strongest, so a small error could make them change places. No line or strength counts as a value, since the structure is unstable.", "The Born charges, as means over directions and each element's atoms, are 3.00 for Ba, 0.87 for Cu, −1.92 for Te, −2.24 for Se and −1.79 for F. A line's dipole needn't follow from the mean Born charges, since their principal values run from 0.30 to 1.30 for Cu, from −2.23 to −1.29 for Te, from −2.66 to −1.39 for Se and from −2.45 to −1.42 for F.", "An imaginary frequency means that in r²SCAN the crystal would distort along that vibration. Moving the atoms along the vibration at 29i cm⁻¹ would lower the space group to Cm or Pm, or further, depending on how its components are combined."]}, "run_times": {"this_property": ["r²SCAN DFPT Γ-point phonons, permittivity and Born charges with their ground state (8 atoms, 128 k-points, 432-point k-mesh for the density and further k-points of its own for the field's response): 1.7 min on 16 vCPUs (Intel Xeon).", "r²SCAN DFPT Γ-point phonons with their ground state (8 atoms, 512 k-points): 50 s on 16 vCPUs (AMD EPYC).", "Together these used 41 vCPU-minutes."]}}